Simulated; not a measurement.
{"material": "amorphous Ge₄₇S₂₉Te₂₄", "nominal_atomic_percent": {"Ge": 47.0, "S": 29.0, "Te": 24.0}, "how_its_cells_were_made": "A learned potential (a NEP) cooled 6 melts of about 100 atoms (starting temperature 1200 K) at 0.7 to 2.1 K/ps, under 0.3 GPa, and another, PET-MAD, annealed them. VASP, in r²SCAN+rVV10 without spin, then relaxed each glass's atoms and volume at 0 K. The melts were cooled under a load, which was chosen to bring six trial glasses near their measured densities. So fast a quench leaves more disorder than a real glass has, and the composition may really crystallise or unmix.", "cell": "Number 5 of 6. One cell's values scatter about the glass's.", "atoms_in_the_cell": {"Ge": 47, "S": 29, "Te": 24}, "structure": {"method": "A learned potential's quench, last relaxed in r²SCAN+rVV10 by our DFT code.", "cubic_cell_side_angstrom": 13.987, "positions_angstrom": {"Ge": [[6.45, 2.12, 0.39], [8.98, 12.61, 8.33], [8.43, 6.72, 6.98], [2.22, 4.68, 8.33], [4.62, 11.97, 5.53], [5.18, 8.6, 7.1], [11.19, 9.57, 12.12], [11.69, 3.05, 1.84], [11.85, 11.22, 1.58], [6.57, 5.72, 13.22], [11.83, 3.55, 6.61], [13.22, 4.98, 8.13], [5.51, 2.3, 6.97], [7.97, 7.94, 2.42], [0.76, 3.36, 1.1], [10.27, 2.03, 0.01], [5.05, 7.83, 13.79], [4.49, 13.02, 2.17], [3.27, 0.86, 13.67], [8.49, 2.0, 6.18], [7.42, 9.24, 10.43], [1.27, 8.82, 0.07], [13.89, 9.29, 3.63], [5.34, 1.64, 10.28], [9.35, 11.09, 2.26], [10.08, 0.74, 4.61], [10.19, 7.48, 8.57], [12.0, 12.5, 12.12], [2.44, 3.42, 6.17], [12.49, 11.72, 5.57], [11.65, 1.03, 6.6], [3.65, 9.77, 8.61], [2.87, 4.78, 10.81], [10.0, 7.25, 12.21], [9.6, 12.63, 12.91], [9.6, 1.63, 10.24], [1.05, 4.37, 3.47], [2.33, 10.04, 3.04], [2.95, 6.96, 5.27], [7.58, 4.58, 3.21], [3.45, 8.39, 10.73], [4.21, 8.41, 3.44], [12.06, 6.47, 9.8], [12.09, 6.38, 2.64], [0.88, 0.39, 10.74], [3.74, 12.72, 10.77], [1.26, 7.96, 11.71]], "S": [[13.29, 11.69, 3.38], [3.66, 1.51, 6.04], [5.23, 3.51, 8.8], [6.78, 3.29, 5.31], [3.4, 1.15, 1.87], [11.3, 5.46, 11.65], [10.77, 0.14, 8.61], [12.74, 4.82, 0.88], [0.86, 6.33, 7.36], [0.02, 6.36, 3.88], [8.11, 6.99, 11.03], [7.14, 6.68, 4.06], [9.68, 9.02, 3.25], [4.49, 6.43, 10.61], [7.04, 0.7, 7.4], [1.02, 5.77, 11.79], [2.89, 12.14, 3.81], [5.52, 9.73, 5.14], [7.26, 8.66, 7.94], [3.2, 4.77, 4.38], [12.96, 12.55, 0.22], [1.19, 0.94, 12.99], [2.07, 10.73, 0.85], [3.15, 0.7, 9.78], [0.41, 3.26, 8.93], [13.38, 1.68, 2.09], [4.69, 6.47, 6.69], [0.52, 2.9, 5.16], [4.58, 9.5, 12.32]], "Te": [[9.97, 10.02, 9.54], [4.53, 2.95, 12.59], [2.8, 6.94, 1.09], [6.44, 13.32, 3.94], [13.34, 8.77, 10.18], [5.4, 11.64, 9.07], [5.5, 4.45, 1.54], [8.34, 3.27, 12.73], [11.85, 1.35, 11.95], [10.64, 3.98, 4.19], [13.84, 13.63, 6.67], [8.91, 6.22, 0.63], [9.11, 0.01, 1.14], [8.03, 13.4, 10.97], [11.02, 7.63, 6.09], [9.51, 3.82, 7.92], [13.56, 9.41, 6.45], [2.11, 10.89, 6.83], [5.95, 9.57, 1.7], [12.67, 8.63, 0.74], [4.88, 12.87, 13.13], [1.42, 11.64, 10.99], [8.69, 10.27, 13.57], [9.89, 11.96, 5.41]]}}, "density": {"method": "The volume that VASP's r²SCAN+rVV10 gave after the learned potential's quench.", "known_error": "It was about 4% under the measured density in 32 chalcogenide glasses and films.", "g_per_cm3": 4.49}, "thermal_conductivity": {"method": "Calculated by the harmonic theory of Allen and Feldman, in r²SCAN+rVV10 without spin, by our plane-wave PAW DFT code. That relaxed the cell's atoms again at its volume, to 0.003 eV/Å, and found its force constants by perturbation theory, at 300 eV and Γ. They were interpolated to 4×4×4 wavevectors. The long-ranged forces of the Born charges are left out in this cell, where the filled and empty levels at that k-point, which may be a defect's, lie within 0.5 eV, and the levels there are smeared by 0.05 eV. A mode's diffusivity sums its couplings to the others by the heat flux, and we gave that sum's delta function a Gaussian's standard deviation of 0.43 meV, which is four spacings of the lower half of the modes. The modes have Bose–Einstein statistics, and the structure is frozen at every temperature. Anharmonicity, the long free paths of sound waves, any electrons' heat and a film's interfaces are left out.", "known_error": "It usually reads low, and it failed its check on changes. For about 35 chalcogenide glasses and films at room temperature, it gave a median of about 0.75 of the measured value, and 0.6 to 1.15 for eight in ten. Most bulk selenides read about 0.7, as did Ge₂Sb₂Te₅, the best-measured film, while one laboratory's films and two Te-rich glasses mostly read high. It followed the changes among bulk Ge–Ga–Se glasses, but among like tellurides it did worse than assuming none. Other temperatures are unchecked, and many such glasses soften or crystallise below 600 K.", "at_300_k_w_per_m_k": 0.187, "along_x_y_and_z_at_300_k_w_per_m_k": [0.177, 0.168, 0.217], "by_temperature_w_per_m_k": {"100 K": 0.168, "150 K": 0.179, "200 K": 0.184, "250 K": 0.186, "300 K": 0.187, "400 K": 0.189, "500 K": 0.189, "600 K": 0.19}}, "notes_on_the_results": {"remarks": ["1 of the 6 melts showed Bragg peaks at first, and ended amorphous only when cooled again, faster."]}, "run_times": ["r²SCAN+rVV10 relaxation, perturbation theory and Allen–Feldman sums in our DFT code (100 atoms): 754 s on 16 vCPUs (AMD EPYC)."]}